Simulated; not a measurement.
{"title": "Selective deposition: binding and first reactions of AcOH [acetic acid] on β-Si₃N₄(0001) with 6.0 OH and 6.0 NH per nm²", "notation": "A star marks what is bound to the surface. OAc is acetato.", "series": [{"series": "Selective deposition: AcOH [acetic acid] on each surface", "what_changes": "the surface"}, {"series": "Selective deposition: each inhibitor on β-Si₃N₄(0001) with 6.0 OH and 6.0 NH per nm²", "what_changes": "the inhibitor"}], "method": {"slab": "The slab was cut from the bulk crystal, with five atomic planes. Its lowest layers are held at the bulk's places, and their cut bonds are capped with H. Its top was annealed with the learned potential PET-MAD-S 1.6, and r²SCAN+rVV10 then chose among several forms. For this record DFT relaxed all but the 60 held atoms of the slab's 150 (Si₄₅N₆₀H₃₆O₉), in a periodic cell of 13.16 by 13.16 Å at 120° (1.50 nm²) that is 27.5 Å high.", "dft": "Plane-wave PAW DFT, with a cutoff of 540 eV (around which the plane waves fade out), the Γ point alone, Gaussian smearing of 0.01 eV and a dipole correction. Each gas is one molecule in a box, at the same cutoff. Structures were converged on r²SCAN+rVV10's own forces, to 0.03 eV/Å unless a doubt says otherwise, by our optimiser, in which a learned potential only chooses the next point. Each energy is then a single point with a search for lower electronic states, magnetic ones included. The values in HSE06-D3(BJ), optB88-vdW, rev-vdW-DF2 and ωB97M-V are such single points on r²SCAN+rVV10's structures, and not those methods' own minima or saddles.", "search_for_poses": "Poses of the whole molecule were proposed by the learned potential PET-MAD-S 1.6.0 and another learned potential, from 240 starts and by brief heating. DFT relaxed 7 of the lowest. The bound state is the lowest that stayed whole, of those and of the reactions' own starts, and a lower one may exist.", "search_for_reactions": "The sorts of reaction were chosen by rule, from the molecule's groups and the face's sites. Each was searched with the potential PET-MAD (PET-MAD-S 1.6, learned from r²SCAN without spin), with D3(BJ) added, from many docked starts at a few sites of each kind and from the lowest poses, by climbing from half-made bonds and by driving them. A second search with a learned potential proposed further paths. DFT followed the likeliest paths of the likeliest sorts, going by their tops and by how firmly their products are held. A product is its own path's, and a lower one may lie at another site. A saddle has a negative curvature in DFT, and was followed down on both sides. No barrier was searched for between the gas, the bound state and a path's own start. A lower path, or another reaction altogether, may exist.", "warnings": "The optimiser's points go through the program's interface for dynamics, which can warn of a trajectory's energy whenever the search jumps to an unrelated structure. A real change of electronic state at a given structure shows against its single point, and is then listed as a doubt.", "states": "All of these are r²SCAN+rVV10's, unless a key names another method. An atom's number is its place in the cell, and a bonded neighbour is any atom within about 1.3 times the sum of the covalent radii, which at a saddle can be a mere contact. Energies count from the surface before the step, with any arriving gas far away. An imaginary wavenumber is from DFT's curvature along a direction that the optimiser's model gave, so its size is a lower limit. A slab's gap and edges are those of the whole thin slab at its k-points, surface states and underside included, so they aren't the material's own. Where a molecule has no bound empty level, its LUMO is a state of its box. The dipole is the whole cell's, and is positive where its positive end is on top. Lists of vibrations hold the other atoms still, and so can give a smaller imaginary one. Positions are those of the molecule and the atoms that hold it, with the vacuum along +z."}, "known_errors": ["This method's transition states missed our check against measurements: r²SCAN+rVV10 put 18 of 19, mostly of small molecules on silicon and metals, lower against the gas than experiments do, and was off by 0.38 eV on average (76% of their mean size, or 3.7 decades in a rate at 250 °C), and rev-vdW-DF2 by 0.30 eV (59%). A second check judged r²SCAN+rVV10's mean errors by pass marks that we fixed beforehand. Its measurements are mostly of small molecules, and its desorptions mostly of weakly bound ones, near 200 K. The 55 free-energy barriers to desorption from metals were 22% off, mostly too high, which passes, but is no better than guessing one value for all (rev-vdW-DF2 was 30% off, mostly too low, and misses). Without Au and Ag r²SCAN+rVV10's error is 32%, which would miss. The 31 on bare oxides and graphite were 18% off, which passes (rev-vdW-DF2 was 29% off, and misses). The 20 prefactors of desorption were 1.5 decades off, mostly too high, which only just passes, but is no better than guessing one value for all. The 16 free-energy barriers to a first reaction on metals were 26% off, mostly too low, which misses (rev-vdW-DF2 was 26% off, mostly too low, and misses). The 14 free-energy barriers to a layer's decomposition on metals were 51% off, mostly too high, which misses, and is no better than guessing one value for all (rev-vdW-DF2 was 50% off, and misses). The worst was four times too high, in a perfect layer that left its fragments no free site, and 3 more layers gave no value. The 10 chances that a precursor reacts at a collision were 4.2 decades off, too high in 8, which misses, and is no better than guessing one value for all (rev-vdW-DF2 was 4.0 decades off, too high in 8, and misses). About half of those references are our estimates from the dose that saturates a face, whereas the calculation is for its best site. The 12 chances that H₂ or CH₄ reacts at a collision with a metal were 1.6 decades off, too high in 12, which passes (rev-vdW-DF2 was 1.0 decades off, too high in 10, and passes). The 43 full layers' densities were 27% off, which misses. On metals the outcome was right for 42 of 43 molecules that react on heating, and 18 of 27 that leave whole, which misses. Another 5 of its slowest cases hadn't ended. No rate was checked for a precursor of Mo, Ru or Hf, on a native oxide, or for any precursor on a layer.", "In r²SCAN+rVV10, 39 bound states moved by 0.02 eV on average (1% of the binding), and by 0.2 eV at most. The tops of 34 fastest reactions moved by 0.11 eV (11% of the barrier): four were lower by 0.1 to 0.5 eV, and three were higher, the worst by 0.8 and 1.2 eV. Once a slower reaction's top fell by 0.5 eV, which made it the fastest. Both searches share their potentials and their rules for sites, so they can miss the same path.", "Outside the rates, energies are electronic ones, extrapolated to no smearing, with no zero-point, thermal or entropy terms and no spin–orbit coupling. They hold for this slab and coverage, and the slab's size wasn't varied for this case.", "The face is one ideal slab, without steps, defects or impurities other than any that its description names, and it carries one such molecule in each cell.", "These are calculated steps on ideal slabs, and no forecast of whether or where a film grows, even where the methods agree. A rule that we built on such steps called 22 of 50 published cases of selective deposition rightly (44%), where always saying “no selectivity” gets 25.", "The hydroxylated Si₃N₄ slab isn't in its lowest form. The values here count from the slab as it was prepared, unless they say otherwise."], "binding": {"value": {"quantity": "adsorption energy, which is negative where it binds. With its sign turned it's the barrier to desorption, if none lies in the way of adsorption", "eV": {"r²SCAN+rVV10": -0.83, "HSE06-D3(BJ)": -0.78, "optB88-vdW": -0.83, "rev-vdW-DF2": -0.73, "ωB97M-V": -0.81}, "agreement": "The slab's 5 methods with dispersion agree on the sign, and span 0.10 eV, or 12% of r²SCAN+rVV10's value."}, "relaxed_poses_above_the_lowest_in_r²SCAN+rVV10_eV": "0.00, 0.00, 0.00, 0.00, 0.01, 0.01, 0.02. These are the relaxations' own energies, before any search for a lower magnetic state.", "held_by": "2 hydrogen bonds between its O and the face's H and 1 hydrogen bond between its H and the face's O", "shortest_distances_Å": {"its O to the face's H": 1.7, "its H to the face's O": 1.84}, "states": {"the surface alone": {"bonded_neighbours_Å": {"H143": "O140 0.97", "O147": "H150 0.97, Si93 1.63"}, "bader_charges_e": {"H143": 0.61, "O147": -1.46}, "gap_eV": {"r²SCAN+rVV10": 4.69, "HSE06-D3(BJ)": 5.07}, "band_edges_from_the_vacuum_eV": {"r²SCAN+rVV10": {"highest_filled": -6.61, "lowest_empty": -1.92}, "HSE06-D3(BJ)": {"highest_filled": -7.25, "lowest_empty": -2.17}}, "dipole_e_Å": -1.2}, "the free molecule": {"bonded_neighbours_Å": {"O153": "C152 1.20", "H158": "O154 0.97"}, "bader_charges_e": {"O153": -1.23, "H158": 0.59}, "homo_lumo_gap_eV": {"r²SCAN+rVV10": 6.05, "HSE06-D3(BJ)": 7.23}}, "the bound molecule": {"bonded_neighbours_Å": {"H143": "O140 0.98", "O147": "H150 0.98, Si93 1.65", "O153": "C152 1.22", "H158": "O154 0.99"}, "bader_charges_e": {"H143": 0.66, "O147": -1.48, "O153": -1.27, "H158": 0.63, "sum over the atoms from the gas": 0.01}, "gap_eV": {"r²SCAN+rVV10": 4.58, "HSE06-D3(BJ)": 5.07}, "dipole_e_Å": -0.71}}, "vibrations": {"method": "r²SCAN+rVV10, harmonic, with imaginary wavenumbers written as negative", "moving_atoms": "C2H6O3", "zero_point_energy_less_the_reactants_eV": 0.04, "wavenumbers_per_cm": [3567, 3377, 3340, 3167, 3124, 3047, 1726, 1475, 1464, 1432, 1371, 1293, 1059, 1027, 1025, 1016, 907, 873, 709, 640, 632, 607, 583, 448, 307, 266, 135, 104, 88, 81, 67, 55, 46]}, "positions_Å": "Si93 1.17 -2.44 13.00; O140 -2.31 1.17 14.30; H143 -1.61 0.84 14.90; O147 0.24 -2.48 14.36; H150 -0.39 -1.74 14.43; C151 0.82 1.02 17.35; C152 0.48 -0.11 16.45; O153 -0.48 -0.14 15.70; O154 1.35 -1.12 16.51; H155 1.22 0.67 18.30; H156 -0.05 1.65 17.50; H157 1.60 1.61 16.86; H158 1.07 -1.80 15.85"}, "reactions": [{"sort": "condensation of its O–H with the face's O–H group", "equation": "OH* + AcOH → OAc* + H₂O", "reacting_bonds": {"where_the_path's_search_began": "in place of an OH bonded to one Si, with the acid's other O binding", "bonds_to_form": ["H158–O133", "Si85–O153"], "bonds_to_break": ["O154–H158", "Si85–O133"]}, "outcome": "One saddle was found on the path.", "values": [{"quantity": "barrier, from the bound molecule to the highest saddle", "eV": {"r²SCAN+rVV10": 1.82, "HSE06-D3(BJ)": 1.85, "optB88-vdW": 1.77, "rev-vdW-DF2": 1.71, "ωB97M-V": 1.97}, "agreement": "The slab's 5 methods with dispersion span 0.26 eV, or 14% of r²SCAN+rVV10's value."}, {"quantity": "energy of the highest saddle, from the reactants apart", "eV": {"r²SCAN+rVV10": 0.99, "HSE06-D3(BJ)": 1.07, "optB88-vdW": 0.94, "rev-vdW-DF2": 0.98, "ωB97M-V": 1.16}, "agreement": "The slab's 5 methods with dispersion agree on the sign, and span 0.22 eV, or 22% of r²SCAN+rVV10's value."}, {"quantity": "reaction energy with all the products on the surface, from the reactants apart", "eV": {"r²SCAN+rVV10": -0.28, "HSE06-D3(BJ)": -0.2, "optB88-vdW": -0.29, "rev-vdW-DF2": -0.14, "ωB97M-V": -0.32}, "agreement": "The slab's 5 methods with dispersion agree on the sign, and span 0.18 eV, or 64% of r²SCAN+rVV10's value."}, {"quantity": "reaction energy with the by-product in the gas, from the reactants apart", "eV": {"r²SCAN+rVV10": -0.06, "HSE06-D3(BJ)": -0.05, "optB88-vdW": -0.11, "rev-vdW-DF2": 0.0, "ωB97M-V": -0.15}, "agreement": "The slab's 5 methods with dispersion span 0.15 eV, about a value near zero."}, {"quantity": "desorption energy of the by-product, which includes the surface's relaxation afterwards, with no barrier searched for", "eV": {"r²SCAN+rVV10": 0.22, "HSE06-D3(BJ)": 0.15, "optB88-vdW": 0.18, "rev-vdW-DF2": 0.15, "ωB97M-V": 0.17}, "agreement": "The slab's 5 methods with dispersion agree on the sign, and span 0.07 eV, or 32% of r²SCAN+rVV10's value."}], "states": [{"state": "the path's start", "is": "a minimum", "energy_eV": -0.82, "lengths_Å": {"H158–O133": 1.75, "Si85–O153": 4.15, "O154–H158": 0.99, "Si85–O133": 1.64}, "bonded_neighbours_Å": {"Si85": "O133 1.64, N99 1.71, N94 1.71, N79 1.74", "O133": "H136 0.98, Si85 1.64", "O153": "C152 1.22", "O154": "H158 0.99, C152 1.33", "H158": "O154 0.99"}, "bader_charges_e": {"Si85": 3.25, "O133": -1.47, "O153": -1.27, "O154": -1.2, "H158": 0.64, "sum over the atoms from the gas": 0.0}, "gap_eV": {"r²SCAN+rVV10": 4.68, "HSE06-D3(BJ)": 5.07}, "dipole_e_Å": -0.91}, {"state": "the saddle", "is": "a saddle", "energy_eV": 0.99, "lengths_Å": {"H158–O133": 1.2, "Si85–O153": 2.04, "O154–H158": 1.21, "Si85–O133": 1.82}, "angles_deg": {"O154–H158–O133": 162, "Si85–O133–H158": 110, "O133–Si85–O153": 77}, "imaginary_wavenumber_per_cm": 431, "bonded_neighbours_Å": {"Si85": "N99 1.73, N79 1.77, N94 1.78, O133 1.82, O153 2.04", "O133": "H136 1.01, H158 1.20, Si85 1.82", "O153": "C152 1.28, Si85 2.04", "O154": "H158 1.21, C152 1.26", "H158": "O133 1.20, O154 1.21"}, "bader_charges_e": {"Si85": 3.23, "O133": -1.4, "O153": -1.35, "O154": -1.21, "H158": 0.64}, "gap_eV": {"r²SCAN+rVV10": 4.25, "HSE06-D3(BJ)": 5.07}, "dipole_e_Å": -0.82}, {"state": "the path's end", "is": "a minimum", "energy_eV": -0.28, "lengths_Å": {"H158–O133": 0.96, "Si85–O153": 1.69, "O154–H158": 2.22, "Si85–O133": 3.76}, "bonded_neighbours_Å": {"Si85": "N99 1.69, N94 1.71, N79 1.72, O153 1.69", "O133": "H158 0.96, H136 0.97", "O153": "C152 1.38, Si85 1.69", "O154": "C152 1.20", "H158": "O133 0.96"}, "bader_charges_e": {"Si85": 3.25, "O133": -1.19, "O153": -1.42, "O154": -1.22, "H158": 0.61}, "gap_eV": {"r²SCAN+rVV10": 4.08, "HSE06-D3(BJ)": 5.07}, "dipole_e_Å": -0.71}, {"state": "the surface after the step", "is": "a minimum", "lengths_Å": {"Si85–O153": 1.68}, "bonded_neighbours_Å": {"Si85": "O153 1.68, N99 1.68, N94 1.71, N79 1.72", "O153": "C152 1.34, Si85 1.68", "O154": "C152 1.21"}, "bader_charges_e": {"Si85": 3.25, "O153": -1.43, "O154": -1.26}, "gap_eV": {"r²SCAN+rVV10": 4.29, "HSE06-D3(BJ)": 5.07}, "band_edges_from_the_vacuum_eV": {"r²SCAN+rVV10": {"highest_filled": -6.15, "lowest_empty": -1.85}, "HSE06-D3(BJ)": {"highest_filled": -6.78, "lowest_empty": -1.7}}, "dipole_e_Å": -0.82}, {"state": "the leaving gas", "is": "a molecule of H₂O", "lengths_Å": {"H158–O133": 0.96}, "bonded_neighbours_Å": {"O133": "H136 0.96, H158 0.96", "H158": "O133 0.96"}, "bader_charges_e": {"O133": -1.14, "H158": 0.57}, "homo_lumo_gap_eV": {"r²SCAN+rVV10": 7.22, "HSE06-D3(BJ)": 7.97}}], "vibrations_at_its_top": {"method": "r²SCAN+rVV10, harmonic, with imaginary wavenumbers written as negative", "moving_atoms": "C2H8NO3Si", "zero_point_energy_less_the_reactants_eV": -0.06, "wavenumbers_per_cm": [3555, 3428, 3276, 3167, 3102, 3036, 2845, 1693, 1660, 1547, 1470, 1462, 1436, 1372, 1203, 1167, 1129, 1062, 1040, 1000, 970, 959, 874, 826, 804, 747, 738, 622, 609, 588, 551, 536, 499, 453, 432, 397, 336, 232, 204, 151, 121, 92, 74, 37, -424]}, "positions_Å": {"the saddle": "N79 1.91 1.35 11.63; Si85 1.42 2.11 13.15; N94 2.17 3.72 13.20; N99 -0.18 2.69 12.88; O133 0.67 0.74 14.08; H136 1.18 -0.08 13.77; C151 3.87 1.65 16.67; C152 2.70 1.42 15.78; O153 2.85 1.65 14.53; O154 1.60 1.01 16.26; H155 3.64 1.36 17.69; H156 4.12 2.71 16.63; H157 4.73 1.10 16.30; H158 0.98 0.82 15.24", "the surface after the step": "N79 1.96 1.39 11.56; Si85 1.51 2.24 12.99; N94 2.20 3.80 13.15; N99 -0.16 2.42 12.94; C151 2.39 0.04 16.23; C152 1.46 0.63 15.23; O153 2.08 1.42 14.35; O154 0.26 0.43 15.22; H155 1.83 -0.29 17.11; H156 3.17 0.75 16.51; H157 2.88 -0.84 15.80"}}, {"sort": "scission of its O–H bond", "equation": "AcOH → OAc* + H*, by O–H scission, opening one of the face's Si–N bonds", "reacting_bonds": {"where_the_path's_search_began": "with the molecule's H brought to an N atom bonded to three Si, and its O to a Si atom bonded to three N and one O, across the bond between those", "bonds_to_form": ["H158–N94", "O154–Si85"], "bonds_to_break": ["O154–H158", "N94–Si85"]}, "outcome": "One saddle was found on the path.", "doubts": ["Some of these results are doubtful; see the notes after them."], "values": [{"quantity": "barrier, from the bound molecule to the highest saddle", "eV": {"r²SCAN+rVV10": 1.84, "HSE06-D3(BJ)": 1.93, "optB88-vdW": 1.74, "rev-vdW-DF2": 1.77, "ωB97M-V": 1.87}, "agreement": "The slab's 5 methods with dispersion span 0.19 eV, or 10% of r²SCAN+rVV10's value."}, {"quantity": "energy of the highest saddle, from the reactants apart", "eV": {"r²SCAN+rVV10": 1.02, "HSE06-D3(BJ)": 1.15, "optB88-vdW": 0.91, "rev-vdW-DF2": 1.04, "ωB97M-V": 1.06}, "agreement": "The slab's 5 methods with dispersion agree on the sign, and span 0.24 eV, or 24% of r²SCAN+rVV10's value."}, {"quantity": "reaction energy with all the products on the surface, from the reactants apart", "eV": {"r²SCAN+rVV10": 0.67, "HSE06-D3(BJ)": 0.79, "optB88-vdW": 0.7, "rev-vdW-DF2": 0.86, "ωB97M-V": 0.66}, "agreement": "The slab's 5 methods with dispersion agree on the sign, and span 0.20 eV, or 30% of r²SCAN+rVV10's value."}], "states": [{"state": "the saddle", "is": "a saddle", "energy_eV": 1.02, "lengths_Å": {"H158–N94": 1.03, "O154–Si85": 2.29, "O154–H158": 2.33, "N94–Si85": 1.94}, "angles_deg": {"O154–H158–N94": 93, "Si85–N94–H158": 102, "H158–O154–Si85": 62, "N94–Si85–O154": 75}, "imaginary_wavenumber_per_cm": 106, "bonded_neighbours_Å": {"Si85": "O133 1.65, N99 1.71, N79 1.75, N94 1.94", "N94": "H158 1.03, Si88 1.85, Si91 1.85, Si85 1.94", "O154": "C152 1.29", "H158": "N94 1.03"}, "bader_charges_e": {"Si85": 3.2, "N94": -2.01, "O154": -1.32, "H158": 0.43, "sum over the atoms from the gas": -0.36}, "gap_eV": {"r²SCAN+rVV10": 4.69, "HSE06-D3(BJ)": 5.07}, "dipole_e_Å": -0.82}, {"state": "the path's end", "is": "a minimum", "energy_eV": 0.67, "lengths_Å": {"H158–N94": 1.01, "O154–Si85": 1.72, "O154–H158": 1.94, "N94–Si85": 2.98}, "bonded_neighbours_Å": {"Si85": "O133 1.64, O154 1.72, N99 1.69, N79 1.73", "N94": "H158 1.01, Si91 1.70, Si88 1.70", "O154": "C152 1.36, Si85 1.72", "H158": "N94 1.01"}, "bader_charges_e": {"Si85": 3.26, "N94": -2.01, "O154": -1.42, "H158": 0.41, "sum over the atoms from the gas": -0.42}, "gap_eV": {"r²SCAN+rVV10": 4.06, "HSE06-D3(BJ)": 5.08}, "dipole_e_Å": -0.67}], "notes_on_the_results": {"doubts": ["At the path's start O154–H158 parted already. No saddle was located for that, and one may lie higher.", "Another proposed path, which might be lower, came to nothing in DFT. It reacted in another way first."]}}], "rates": {"about": "Rates are by transition-state theory, from each named method's energies on r²SCAN+rVV10's structures, with a value for each temperature. The spread is the range of the methods' logarithms. rev-vdW-DF2 and optB88-vdW are close kin, so their agreement shows little. Gases are ideal, with their translation, rigid rotation, symmetry number and spin. Calculated vibrations are r²SCAN+rVV10's harmonic ones, of the whole molecule and of the surface's light atoms that it engages. A small imaginary one counts as real, and any under 50 cm⁻¹ is raised to that. Estimated vibrations come from a rule of ours, which turns a gas's rigid motions into soft vibrations and is fitted to calculated ones, so their prefactors are only typical ones. On 919 calculated states, most of them outside that fit, it misses the free energy's thermal part by 12% on average (about 13-fold in a rate at 280 °C), and by far more with bulky ligands, so it's shifted to match a like calculated state where there is one. Every site is taken to cover 0.2 nm², to match the calculated one, to ignore its neighbours and to trap each molecule that strikes it while it's empty. Desorption follows from that by detailed balance. “At once” marks a constant over kT/h, about 10¹³ s⁻¹, where this theory fails and no spread is given. A reaction's rate is how fast an unreacted site is converted for good, if that were its only reaction. A product can fall back until its by-product leaves, or until a further step uses it up, which is assumed to take a second. Only the time that a site spends unreacted is counted, so a rate can exceed that step's. The rate includes the wait for a molecule, so it can't exceed the collisions, and methods that all reach that limit may still differ on the barrier. Tunnelling, other conformers and a weakly bound molecule's free gliding are left out, so the spread isn't the whole error. These are single steps on an ideal face, and not rates of growth.", "celsius": [150, 250, 350, 450], "gas_pressure_Pa": 10, "log10_collisions_with_a_site_per_second": [4.5, 4.5, 4.4, 4.4], "the_whole_molecule": {"vibrations": "calculated", "entropy_of_adsorption_J_per_mol_K_at_250_C_and_1_bar": -161, "desorption": {"log10_prefactor_per_second_at_250_C": 16.7, "arrhenius_activation_energy_eV_at_250_C": {"r²SCAN+rVV10": 0.73, "rev-vdW-DF2": 0.62, "optB88-vdW": 0.73, "HSE06-D3(BJ)": 0.68, "ωB97M-V": 0.71}, "log10_rate_constant_per_second": {"r²SCAN+rVV10": [8.0, 9.7, 10.8, 11.6], "rev-vdW-DF2": [9.2, 10.6, 11.6, 12.3], "optB88-vdW": [8.0, 9.6, 10.8, 11.5], "HSE06-D3(BJ)": [8.5, 10.1, 11.2, 11.9], "ωB97M-V": [8.2, 9.8, 10.9, 11.7], "spread": [1.2, 1.0, 0.8, 0.8]}}, "log10_share_of_sites_taken_if_it_did_not_react": {"r²SCAN+rVV10": [-3.5, -5.2, -6.3, -7.2], "rev-vdW-DF2": [-4.7, -6.2, -7.2, -7.9], "optB88-vdW": [-3.4, -5.2, -6.3, -7.1], "HSE06-D3(BJ)": [-4.0, -5.6, -6.7, -7.5], "ωB97M-V": [-3.7, -5.3, -6.5, -7.3], "spread": [1.3, 1.0, 0.9, 0.8]}}, "reactions": [{"equation": "OH* + AcOH → OAc* + H₂O", "vibrations": "calculated", "over_its_transition_state_from_the_bound_molecule": {"log10_prefactor_per_second_at_250_C": 11.5, "arrhenius_activation_energy_eV_at_250_C": {"r²SCAN+rVV10": 1.7, "rev-vdW-DF2": 1.59, "optB88-vdW": 1.66, "HSE06-D3(BJ)": 1.74, "ωB97M-V": 1.85}, "log10_rate_constant_per_second": {"r²SCAN+rVV10": [-8.8, -4.9, -2.3, -0.4], "rev-vdW-DF2": [-7.5, -3.8, -1.4, 0.4], "optB88-vdW": [-8.3, -4.5, -1.9, -0.1], "HSE06-D3(BJ)": [-9.2, -5.2, -2.5, -0.6], "ωB97M-V": [-10.6, -6.4, -3.5, -1.4], "spread": [3.1, 2.6, 2.1, 1.8]}}, "log10_reverse_rate_constant_per_second": {"r²SCAN+rVV10": [-2.2, 0.4, 2.2, 3.4], "rev-vdW-DF2": [-0.5, 1.8, 3.3, 4.4], "optB88-vdW": [-1.8, 0.7, 2.4, 3.7], "HSE06-D3(BJ)": [-2.2, 0.4, 2.2, 3.5], "ωB97M-V": [-4.7, -1.6, 0.5, 2.0], "spread": [4.2, 3.4, 2.8, 2.4]}, "desorption_of_its_by_product": "at once", "log10_chance_that_a_colliding_molecule_reacts_before_it_leaves": {"r²SCAN+rVV10": [-16.8, -14.6, -13.1, -11.9], "rev-vdW-DF2": [-16.7, -14.5, -13.0, -11.9], "optB88-vdW": [-16.2, -14.1, -12.7, -11.6], "HSE06-D3(BJ)": [-17.7, -15.3, -13.7, -12.5], "ωB97M-V": [-18.8, -16.2, -14.4, -13.1], "spread": [2.6, 2.1, 1.7, 1.5]}, "log10_rate_per_site_per_second_if_it_were_the_only_reaction": {"r²SCAN+rVV10": [-12.3, -10.1, -8.6, -7.5], "rev-vdW-DF2": [-12.2, -10.0, -8.5, -7.5], "optB88-vdW": [-11.7, -9.7, -8.2, -7.2], "HSE06-D3(BJ)": [-13.2, -10.9, -9.3, -8.1], "ωB97M-V": [-14.3, -11.7, -10.0, -8.7], "spread": [2.6, 2.0, 1.8, 1.5]}}, {"equation": "AcOH → OAc* + H*, by O–H scission, opening one of the face's Si–N bonds", "note": "By r²SCAN+rVV10 at 150 °C its product mostly falls back, so its rate rests on the assumed further step, and would be higher if that is quicker.", "vibrations": "calculated and estimated", "over_its_transition_state_from_the_bound_molecule": {"log10_prefactor_per_second_at_250_C": 11.5, "log10_rate_constant_per_second": {"r²SCAN+rVV10": [-9.7, -5.7, -2.9, -0.9], "rev-vdW-DF2": [-8.8, -4.9, -2.3, -0.4], "optB88-vdW": [-8.5, -4.7, -2.1, -0.2], "HSE06-D3(BJ)": [-10.8, -6.5, -3.6, -1.5], "ωB97M-V": [-10.1, -6.0, -3.2, -1.1], "spread": [2.3, 1.8, 1.5, 1.3]}}, "log10_rate_per_site_per_second_if_it_were_the_only_reaction": {"r²SCAN+rVV10": [-21.8, -20.4, -19.4, -18.6], "rev-vdW-DF2": [-24.0, -22.2, -20.9, -19.9], "optB88-vdW": [-22.2, -20.6, -19.6, -18.8], "HSE06-D3(BJ)": [-23.2, -21.5, -20.3, -19.4], "ωB97M-V": [-21.6, -20.2, -19.2, -18.5], "spread": [2.4, 2.0, 1.7, 1.4]}}]}, "notes_on_the_results": {"doubts": ["The crystal's own narrow channels run straight through the slab, to its held back. Its lowest empty level lies at its back."]}, "run_times": ["placing of the adsorbate's starts, by geometry alone: 4 s on 4 vCPUs (AMD EPYC).", "relaxations with a learned potential, and not DFT, 2 runs (158 atoms): 2 to 40 s each on one shared H100.", "anneals by molecular dynamics, and relaxations with a learned potential, and not DFT, 3 runs (155 to 158 atoms): 51 to 75 s each on one shared H100.", "search for poses with the learned potential PET-MAD-S 1.6.0 and D3 (158 atoms): 1,363 s on 16 vCPUs (Intel Xeon).", "r²SCAN+rVV10 relaxation, with the learned potential PET-MAD choosing the steps, 14 runs (150 to 158 atoms): 41 to 192 s each on 16 vCPUs (AMD EPYC, Intel Xeon).", "r²SCAN+rVV10 single point, with a search for lower electronic states, 14 runs (150 to 158 atoms): 50 to 137 s each on 16 vCPUs (AMD EPYC, Intel Xeon).", "r²SCAN+rVV10 relaxation of a molecule in the DFT code, with the learned potential PET-MAD choosing the steps, 2 runs (3 to 8 atoms): 23 s each on 8 vCPUs (AMD EPYC).", "r²SCAN+rVV10 single point of a molecule in the DFT code, with a search for lower electronic states, 2 runs (3 to 8 atoms): 24 to 25 s each on 8 vCPUs (AMD EPYC).", "search for the step's paths with the learned potential PET-MAD and D3(BJ), 2 runs (158 atoms): 5,486 to 16,582 s each on 16 vCPUs (AMD EPYC).", "first guesses at the step's saddles with the learned potential PET-MAD and D3(BJ), 2 runs (158 atoms): 541 to 646 s each on 16 vCPUs (AMD EPYC).", "searches for saddles and their ends with a learned potential, and not DFT, 6 runs (158 atoms): 33 to 568 s each on one shared H100.", "turning groups about their bonds, with no energies, 2 runs: 2 s each on 4 vCPUs (AMD EPYC).", "checks of the proposed structures with the learned potential PET-MAD and D3(BJ), 2 runs (158 atoms): 174 to 254 s each on 8 vCPUs (AMD EPYC).", "r²SCAN+rVV10 search for saddles and their ends in the DFT code, with the learned potential PET-MAD choosing the steps, 2 runs (158 atoms): 1,780 to 4,844 s each on 16 vCPUs (AMD EPYC, Intel Xeon).", "rev-vdW-DF2 single point of a molecule in the DFT code, with a search for lower electronic states, 2 runs (3 to 8 atoms): 15 to 17 s each on 8 vCPUs (AMD EPYC).", "optB88-vdW single point of a molecule in the DFT code, with a search for lower electronic states, 2 runs (3 to 8 atoms): 12 to 16 s each on 8 vCPUs (AMD EPYC).", "HSE06-D3(BJ) single point of a molecule in the DFT code, with a search for lower electronic states, 2 runs (3 to 8 atoms): 16 to 18 s each on 8 vCPUs (AMD EPYC).", "ωB97M-V single point of a molecule in the DFT code, with a search for lower electronic states, 2 runs (3 to 8 atoms): 48 to 63 s each on 8 vCPUs (AMD EPYC).", "rev-vdW-DF2 single point, with a search for lower electronic states, 2 runs (150 to 158 atoms): 35 to 84 s each on 16 vCPUs (AMD EPYC).", "optB88-vdW single point, with a search for lower electronic states, 2 runs (150 to 158 atoms): 47 to 82 s each on 16 vCPUs (AMD EPYC, Intel Xeon).", "HSE06-D3(BJ) single point, with a search for lower electronic states, 2 runs (150 to 158 atoms): 18 to 21 s each on one H200.", "ωB97M-V single point, with a search for lower electronic states, 2 runs (150 to 158 atoms): 34 to 37 s each on one H200.", "rev-vdW-DF2 single points on 3 structures in the DFT code, with a search for lower electronic states (158 atoms): 222 s on 16 vCPUs (AMD EPYC).", "optB88-vdW single points on 3 structures in the DFT code, with a search for lower electronic states (158 atoms): 222 s on 16 vCPUs (AMD EPYC).", "HSE06-D3(BJ) single points on 3 structures in the DFT code, with a search for lower electronic states (158 atoms): 60 s on one H200.", "ωB97M-V single points on 3 structures in the DFT code, with a search for lower electronic states (158 atoms): 115 s on one H100.", "rev-vdW-DF2 single points on 4 structures in the DFT code, with a search for lower electronic states (158 atoms): 206 s on 16 vCPUs (AMD EPYC).", "optB88-vdW single points on 4 structures in the DFT code, with a search for lower electronic states (158 atoms): 221 s on 16 vCPUs (AMD EPYC).", "HSE06-D3(BJ) single points on 4 structures in the DFT code, with a search for lower electronic states (158 atoms): 66 s on one H200.", "ωB97M-V single points on 4 structures in the DFT code, with a search for lower electronic states (158 atoms): 142 s on one H100.", "r²SCAN+rVV10 force constants by finite differences in the DFT code, 9 runs (150 to 158 atoms): 285 to 1,100 s each on 16 vCPUs (AMD EPYC).", "r²SCAN+rVV10 force constants by finite differences in the DFT code, 2 runs (3 to 8 atoms): 109 to 162 s each on 8 vCPUs (AMD EPYC)."]}